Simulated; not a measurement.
{"formula": "CaPtAl2", "space_group": "Cmcm", "property": "electric field gradients and quadrupole couplings", "method": {"name": "r²SCAN", "program": "dft", "known_error": "These runs use's own PAW data, which differ from the ground state's."}, "notes": ["The gradients are for atoms at rest. Vzz is the tensor's principal value of largest size. A coupling is the size of eQVzz/h, for the isotope's tabulated quadrupole moment Q (Stone, IAEA, INDC(NDS)-0833, 2021).", "Spin–orbit coupling is left out, which can move the gradients at and beside Pt. In our tests it moved some heavy elements' by next to nothing, and Bi's in Bi₂Se₃ by over half.", "We haven't compared a gradient at Pt with measurement, so the known error doesn't cover it."], "caution": "Some of these results are doubtful; see the notes after them.", "values": {"sites": {"Ca": {"Vzz_1e21_V_per_m2": -3.66, "asymmetry": 0.83, "isotope": "43Ca", "quadrupole_coupling_size_MHz": 3.61, "highest_NQR_line_MHz": 0.717}, "Pt": {"Vzz_1e21_V_per_m2": 17.1, "asymmetry": 0.31, "Vzz_axis": "along b"}, "Al": {"Vzz_1e21_V_per_m2": 2.87, "asymmetry": 0.08, "isotope": "27Al", "quadrupole_coupling_size_MHz": 10.2, "highest_NQR_line_MHz": 3.05}}}, "structure": {"cell": {"a": 4.191, "b": 10.539, "c": 7.236}, "sites": [["Ca", "4c", 0, 0.0573, 0.25], ["Pt", "4c", 0, 0.782, 0.25], ["Al", "8f", 0, 0.3351, 0.0571]], "relaxed_in": "r²SCAN", "starting_structure": "a calculated one from the Open Quantum Materials Database"}, "ground_state": {"method": "r²SCAN", "program": "dft", "energy_above_hull_meV_per_atom": 0, "magnetic_order": "none"}, "notes_on_the_results": {"notes": ["By Löwdin's projections in the DFT code, Pt's d orbitals hold 9.05 electrons, and dxy + dx²−y² − (dxz + dyz)/2 − dz² is −0.08, with z along the axis of Vzz. These counts move charge from anions to cations, so they compare only between sites with like neighbours, and to about 0.03 electron. A positive imbalance makes Vzz more positive, but uneven p orbitals, which aren't counted, often outweigh it.", "The gradient at Pt is what is left of large parts that cancel.", "At Ca and Al, a coarser mesh of k-points may change the gradient by up to a quarter, or by 0.04 × 10²¹ V/m² where it is small.", "Where the asymmetry is near 1, Vzz's sign and axis say little."]}, "run_times": {"this_property": ["r²SCAN single point with electric field gradients (8 atoms, 2,520 k-points): 77 s on 4 vCPUs (Intel Xeon).", "r²SCAN single point with electric field gradients on a coarser k-mesh as a check (8 atoms, 1,344 k-points): 89 s on 4 vCPUs (Intel Xeon).", "r²SCAN single point (8 atoms, 540 k-points): 12 s on 4 vCPUs (AMD EPYC).", "Together these used 12 vCPU-minutes."]}}